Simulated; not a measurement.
{"formula": "LaRh2Ga2", "space_group": "P4/nmm", "property": "electric field gradients and quadrupole couplings", "method": {"name": "r²SCAN", "program": "dft", "known_error": "In our tests on 74 crystals, 83 quadrupole couplings of various elements lay typically 10% from the measured ones, and within 25% four times in five, though small ones can be far off."}, "notes": ["The gradients are for atoms at rest. Vzz is the tensor's principal value of largest size. A coupling is the size of eQVzz/h, for the isotope's tabulated quadrupole moment Q (Stone, IAEA, INDC(NDS)-0833, 2021). A site's number counts its element's sites in the structure's order."], "caution": "Some of these results are doubtful; see the notes after them.", "values": {"sites": {"La": {"Vzz_1e21_V_per_m2": -0.75, "asymmetry": 0.0, "isotope": "139La", "quadrupole_coupling_size_MHz": 3.75, "highest_NQR_line_MHz": 0.804}, "Rh1": {"Vzz_1e21_V_per_m2": 9.53, "asymmetry": 0.0}, "Rh2": {"Vzz_1e21_V_per_m2": -5.3, "asymmetry": 0.0}, "Ga1": {"Vzz_1e21_V_per_m2": -0.94, "asymmetry": 0.0, "Vzz_axis": "along c", "isotope": "69Ga", "quadrupole_coupling_size_MHz": 3.9, "highest_NQR_line_MHz": 1.95}, "Ga2": {"Vzz_1e21_V_per_m2": -4.1, "asymmetry": 0.0, "Vzz_axis": "along c (towards a neighbouring Rh)", "isotope": "69Ga", "quadrupole_coupling_size_MHz": 16.9, "highest_NQR_line_MHz": 8.47}}}, "structure": {"origin_choice": 2, "cell": {"a": 4.334, "c": 10.019}, "sites": [["La", "2c", 0.25, 0.25, 0.2392], ["Rh", "2a", 0.75, 0.25, 0], ["Rh", "2c", 0.25, 0.25, 0.6266], ["Ga", "2b", 0.75, 0.25, 0.5], ["Ga", "2c", 0.25, 0.25, 0.8776]], "relaxed_in": "r²SCAN", "starting_structure": "a calculated one from the Open Quantum Materials Database"}, "ground_state": {"method": "r²SCAN", "program": "dft", "energy_above_hull_meV_per_atom": 12, "magnetic_order": "none"}, "notes_on_the_results": {"notes": ["By Löwdin's projections, Ga1's p orbital along the axis of Vzz holds 0.73 electrons, and the two across it 0.67 each on average; Ga2's p orbital along the axis of Vzz holds 0.82 electrons, and the two across it 0.72 each on average. These counts move charge from anions to cations, so they compare only between sites with like neighbours, and to about 0.03 electron. In our tests an imbalance of under 0.2 electron followed the gradient poorly.", "At La, Rh1 and Rh2, a coarser mesh of k-points may change the gradient by up to a quarter, or by 0.04 × 10²¹ V/m² where it is small.", "The remaining notes are on the crystal's structure and ground state.", "The crystal lies 12 meV per atom above another structure of this formula, one from OQMD in space group I4/mmm."]}, "run_times": {"this_property": ["r²SCAN single point with electric field gradients (10 atoms, 2,048 k-points): 11 s on 16 vCPUs (AMD EPYC).", "r²SCAN single point with electric field gradients (10 atoms, 968 k-points): 50 s on 4 vCPUs (AMD EPYC).", "r²SCAN single point (10 atoms, 486 k-points): 47 s on 4 vCPUs (AMD EPYC).", "Together these used 9.4 vCPU-minutes."]}}